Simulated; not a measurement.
{"formula": "AgI", "space_group": "P6_3mc", "property": "relaxed structure and ground state", "method": {"name": "r²SCAN", "program": "ABINIT 10.8.3", "in_general": "The crystal is relaxed with density functional theory in ABINIT, a plane-wave PAW code, using r²SCAN, a meta-GGA functional, with spin. DFT starts from a learned potential's guess (PET-MAD or PET-OMat) where that lies near the starting structure, and from the starting structure too where the guess goes far. A few collinear magnetic orders are tried wherever a moment survives, and the relaxation keeps the starting symmetry unless such an order lowers it. All this is at 0 K, for perfectly ordered crystals, without zero-point energy, spin–orbit coupling, a Hubbard U or long-range dispersion forces. ABINIT's PAW files are the JTH set, which was made with PBE.", "caveats": ["Spin–orbit coupling, which is left out, may narrow this gap. In our tests on 207 iodides, pooled over methods from PBE and r²SCAN to hybrids and G₀W₀, it took 0.2 eV off the gap in the median, and up to 0.5."]}, "values": {"volume_Å3_per_atom": 35.79, "density_g_per_cm3": 5.45, "formation_energy_eV_per_atom": -0.297, "band_gap_eV": 1.82, "least_direct_gap_eV": 1.82, "magnetic_order": "none"}, "structure": {"cell": {"a": 4.661, "c": 7.609}, "sites": [["Ag", "2b", "1/3", "2/3", 0], ["I", "2b", "1/3", "2/3", 0.3754]], "relaxed_in": "r²SCAN", "starting_structure": "a measured one from the Crystallography Open Database", "before_relaxation": {"space_group": "P6_3mc", "cell": {"a": 4.59, "c": 7.52}, "sites": [["Ag", "2b", "1/3", "2/3", 0], ["I", "2b", "1/3", "2/3", 0.37]]}}, "measured": ["Measured at an unlisted temperature: a = 4.590 Å and c = 7.520 Å (Helmholz, The Journal of Chemical Physics, 1935; COD 1011025). Cells that old were often given in kX units, and so may be 0.2% too short. The relaxed volume is 4.3% larger. In the measured cell, the relaxed fractional coordinates put every atom within 0.02 Å of its measured place."], "notes_on_the_results": {"notes": ["Relaxed AgI: space group P6_3mc, 4 atoms in the primitive cell, 35.79 Å³ per atom, 5.45 g/cm³", "Neighbours: Ag has 4 I (3 at 2.85 and 1 at 2.86 Å) [AgI₄ tetrahedron]. I has 4 Ag (3 at 2.85 and 1 at 2.86 Å).", "Formation energy: −0.297 eV per atom, from fcc Ag (space group Fm-3m) and solid I₂ (space group Cmce).", "Magnetism: no moments survive from a start with parallel spins.", "Band gap (r²SCAN): 1.82 eV, direct, at Γ. Spin–orbit coupling, which is left out, may narrow this gap. In our tests on 207 iodides, pooled over methods from PBE and r²SCAN to hybrids and G₀W₀, it took 0.2 eV off the gap in the median, and up to 0.5."]}, "run_times": {"this_calculation": ["The learned potential PET-MAD, first guess at the structure, which DFT may not use (4 atoms): 11 s on 4 vCPUs (AMD EPYC).", "ABINIT, r²SCAN single point (4 atoms, 48 k-points, spin-polarised, light settings): 60 s on 16 vCPUs (Intel Xeon).", "The learned potential PET-OMat, finite-difference Hessian to precondition DFT's relaxation, 2 runs (4 atoms): 6 to 8 s each on 4 vCPUs.", "ABINIT, r²SCAN relaxation, 2 runs (4 atoms): 2.2 min (48 k-points, 4 steps) and 2.8 min (196 k-points, 3 steps) on 16 vCPUs (Intel Xeon).", "ABINIT, r²SCAN single point with band energies (4 atoms, 75 k-points, bands at 63 k-points): 45 s on 16 vCPUs (Intel Xeon).", "Together these used 1.8 vCPU-hours."]}}